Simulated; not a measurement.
{"formula": "YIrAsO", "space_group": "P4/nmm", "property": "orbital make-up of the electronic states", "method": {"name": "r²SCAN, with Löwdin's projections of the states", "program": "our DFT code", "known_error": "In our tests on 61 crystals, our DFT code and VASP agreed within 0.05 eV on a centre and 1 point on a share nine times in ten, but another choice of orbitals often changes a share by 10 to 60% of itself, and typically moves a centre by 0.1 eV, or by 0.3 for an early metal's d and 0.7 for a metal's p."}, "notes": ["Our DFT code projects the states on free atoms' orbitals, made orthogonal by Löwdin's method, and our own script averages over energy, so counts and shares are approximate.", "A shell's centre is the mean energy of the middle 80% of its filled states, over all its element's atoms, and its marks are the means around their 10% and 90% points. Its count includes its share of the bonds, so a formally empty shell has one too.", "What a shell has below the lowest energy that is counted, as in the 2s bands of N, O and F, is left out, so its count can be short.", "Energies are from the Fermi level, and states are counted down to −12 eV, or −17 for As 4s. A shell may have gaps between its marks, so its centre is a mean and needn't be a level. Weight in a distant band can pull a mark far out, and the centre too.", "Densities of states are of both spins, and are converged to about 5%, except beside narrow peaks and in dips. Those at the Fermi level are averaged over about 0.1 eV, so beside a steep edge they take in its tail.", "The rest of the states lies in shells that aren't named, such as most elements' outer s, or in no orbital, as between the atoms. Most metals' empty p shells aren't projected on, so their neighbours' counts and shares take in part of that weight.", "The d shell of Y is wide enough to take in part of the neighbours' states, so its weight in the filled states and at the Fermi level can be too high.", "These states are calculated without spin–orbit coupling, which would split Ir 5d."], "structure": {"origin_choice": 2, "cell": {"a": 4.008, "c": 8.14}, "sites": [["Y", "2c", 0.25, 0.25, 0.3706], ["Ir", "2a", 0.75, 0.25, 0], ["As", "2c", 0.25, 0.25, 0.8263], ["O", "2b", 0.75, 0.25, 0.5]], "relaxed_in": "r²SCAN", "starting_structure": "a calculated one from the Open Quantum Materials Database"}, "values": {"filled_shells": {"Y 4d": {"electrons_per_atom": 1.4, "centre_eV": -5.14, "lower_mark_eV": -6.6, "upper_mark_eV": -1.9}, "Ir 5d": {"electrons_per_atom": 7.9, "centre_eV": -3.96, "lower_mark_eV": -6.6, "upper_mark_eV": -1.9}, "As 4s": {"electrons_per_atom": 1.6, "centre_eV": -12.67, "lower_mark_eV": -13.8, "upper_mark_eV": -5.9}, "As 4p": {"electrons_per_atom": 3.5, "centre_eV": -5.23, "lower_mark_eV": -7.4, "upper_mark_eV": -1.8}, "O 2p": {"electrons_per_atom": 4.9, "centre_eV": -5.06, "lower_mark_eV": -6.3, "upper_mark_eV": -3.9}}, "states_at_the_fermi_level_per_eV_per_atom": 0.25, "mean_states_per_eV_per_atom_in_ranges_from_the_fermi_level": {"−1.5 to 0 eV": 0.17, "−0.3 to 0 eV": 0.22, "0 to 0.3 eV": 0.33, "0 to 1.5 eV": 0.47}, "shares_at_the_fermi_level_percent": {"Ir 5d": 33, "As 4p": 32, "Y 4d": 15, "O 2p": 4, "As 4s": 1, "the rest": 16}, "states_at_the_fermi_level_per_eV_per_atom_of_its_element": {"Y 4d": 0.15, "Ir 5d": 0.32, "As 4s": 0.006, "As 4p": 0.32, "O 2p": 0.039}}, "ground_state": {"method": "r²SCAN", "program": "our DFT code", "energy_above_hull_meV_per_atom": 46, "magnetic_order": "none"}, "notes_on_the_results": {"notes": ["Within 1.5 eV of the Fermi level the density of states, per eV and atom and averaged over about 0.1 eV, is highest (0.86) at +0.75 eV. It stays above half of that from +0.48 to +1.13 eV. Within 1.5 eV of the Fermi level it is lowest (0.11) at −1.05 eV."]}, "run_times": {"this_property": ["Our DFT code, r²SCAN single point with density of states (8 atoms, 405 k-points, 2,048-point k-mesh for the density of states): 30 s on 4 vCPUs (AMD EPYC)."]}}